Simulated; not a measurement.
{"formula": "LaPd2SiP", "space_group": "I4mm", "property": "orbital make-up of the electronic states", "method": {"name": "r²SCAN, with Löwdin's projections of the states", "program": "our DFT code", "known_error": "In our tests on 61 crystals, our DFT code and VASP agreed within 0.05 eV on a centre and 1 point on a share nine times in ten, but another choice of orbitals often changes a share by 10 to 60% of itself, and typically moves a centre by 0.1 eV, or by 0.3 for an early metal's d and 0.7 for a metal's p."}, "notes": ["Our DFT code projects the states on free atoms' orbitals, made orthogonal by Löwdin's method, and our own script averages over energy, so counts and shares are approximate.", "A shell's centre is the mean energy of the middle 80% of its filled states, over all its element's atoms, and its marks are the means around their 10% and 90% points. Its count includes its share of the bonds, so a formally empty shell has one too.", "Energies are from the Fermi level, and states are counted down to −12 eV, or −17 for La 5d, Si 3p and P 3p. A shell may have gaps between its marks, so its centre is a mean and needn't be a level. Weight in a distant band can pull a mark far out, and the centre too.", "Densities of states are of both spins, and are converged to about 5%, except beside narrow peaks and in dips. Those at the Fermi level are averaged over about 0.1 eV, so beside a steep edge they take in its tail.", "The rest of the states lies in shells that aren't named, such as most elements' outer s, or in no orbital, as between the atoms. Most metals' empty p shells aren't projected on, so their neighbours' counts and shares take in part of that weight.", "The d shell of La is wide enough to take in part of the neighbours' states, so its weight in the filled states and at the Fermi level can be too high.", "The f shell of La is empty in the free atom, so its count is mixed in from other states, and its weight in the filled states and at the Fermi level depends much on the projection."], "values": {"filled_shells": {"La 5d": {"electrons_per_atom": 2.2, "centre_eV": -2.99, "lower_mark_eV": null, "upper_mark_eV": -0.4}, "La 4f": {"electrons_per_atom": 0.2, "centre_eV": -2.34, "lower_mark_eV": -5.9, "upper_mark_eV": -0.3}, "Pd 4d": {"electrons_per_atom": 9.3, "centre_eV": -3.58, "lower_mark_eV": -5.3, "upper_mark_eV": -1.5}, "Si 3p": {"electrons_per_atom": 2.7, "centre_eV": -3.73, "lower_mark_eV": -7.0, "upper_mark_eV": -0.6}, "P 3p": {"electrons_per_atom": 3.7, "centre_eV": -4.02, "lower_mark_eV": -6.6, "upper_mark_eV": -1.1}}, "states_at_the_fermi_level_per_eV_per_atom": 0.38, "mean_states_per_eV_per_atom_in_ranges_from_the_fermi_level": {"−1.5 to 0 eV": 0.57, "−0.3 to 0 eV": 0.4, "0 to 0.3 eV": 0.37, "0 to 1.5 eV": 0.3}, "shares_at_the_fermi_level_percent": {"Pd 4d": 29, "La 5d": 24, "Si 3p": 22, "P 3p": 9, "La 4f": 4, "the rest": 10}, "states_at_the_fermi_level_per_eV_per_atom_of_its_element": {"La 5d": 0.45, "La 4f": 0.083, "Pd 4d": 0.27, "Si 3p": 0.42, "P 3p": 0.18}}, "structure": {"cell": {"a": 4.227, "c": 10.041}, "sites": [["La", "2a", 0, 0, 0], ["Pd", "4b", 0, 0.5, 0.2502], ["Si", "2a", 0, 0, 0.3755], ["P", "2a", 0, 0, 0.606]], "relaxed_in": "r²SCAN", "starting_structure": "a calculated one from the Open Quantum Materials Database"}, "ground_state": {"method": "r²SCAN", "program": "our DFT code", "energy_above_hull_meV_per_atom": 75, "magnetic_order": "none"}, "notes_on_the_results": {"notes": ["Part of La 5d lies far down, among the s bands, which pull its lower mark down to −8.5 eV, so that isn't given as a value.", "Within 1.5 eV of the Fermi level the density of states, per eV and atom and averaged over about 0.1 eV, is highest (0.95) at −1.15 eV. It stays above half of that from −1.38 to −0.98 eV. Within 1.5 eV of the Fermi level it is lowest (0.23) at +1.10 eV."]}, "run_times": {"this_property": ["Our DFT code, r²SCAN single point with density of states (5 atoms, 9×9×9 k-mesh, 17×17×17 k-mesh for the density of states): 49 s on 4 vCPUs (AMD EPYC)."]}}